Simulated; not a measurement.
{"formula": "ScCl3·6H2O", "space_group": "P2_1/c", "property": "band gap under pressure", "method": {"name": "r²SCAN+rVV10, from cells of slightly less and more volume with the shape and atoms relaxed, at 0 K", "program": "dft", "known_error": "In our tests of r²SCAN on nine mostly stiff crystals without moments, the gap's dE/d ln V was on average 1.0 eV from the measured one and its dE/dP 7 meV per GPa, though a soft crystal's error per GPa can be many times that."}, "notes": ["Its molecules, chains or layers are only weakly bound to one another, so the modulus, and any slope per GPa, is rough.", "The remaining notes are on the crystal's structure and ground state.", "In a crystal of molecules, the gap in r²SCAN+rVV10 was typically 35 to 45% narrower than by G₀W₀ in our tests."], "caution": "Some of these results are doubtful; see the notes after them.", "structure": {"cell": {"a": 6.517, "b": 6.411, "c": 11.668, "beta": 97.75}, "sites": [["Sc", "2a", 0, 0, 0], ["O", "4e", 0.0882, 0.2188, 0.4245], ["O", "4e", 0.1885, 0.6666, 0.3969], ["O", "4e", 0.2092, 0.4957, 0.1952], ["H", "4e", -0.01, 0.1219, 0.379], ["H", "4e", 0.2226, 0.1494, 0.4438], ["H", "4e", 0.2071, 0.1568, 0.6967], ["H", "4e", 0.2123, 0.6063, 0.3212], ["H", "4e", 0.3091, 0.7504, 0.427], ["H", "4e", 0.3303, 0.5286, 0.1578], ["Cl", "2d", 0.5, 0, 0.5], ["Cl", "4e", 0.2866, 0.016, 0.1587]], "relaxed_in": "r²SCAN+rVV10", "starting_structure": "a measured one from the Crystallography Open Database"}, "values": {"gap_slope_with_pressure_meV_per_GPa": null, "gap_slope_with_log_volume_eV": null, "least_direct_gap_slope_with_log_volume_eV": -0.95, "hydrostatic_bulk_modulus_GPa": 18.8}, "ground_state": {"method": "r²SCAN+rVV10", "program": "dft", "energy_above_hull_meV_per_atom": 0, "band_gap_eV": 4.98, "magnetic_order": "none"}, "notes_on_the_results": {"notes": ["With 2% less and more volume (steps of 0.02 in ln V), and the shape and atoms relaxed, the pressure changes by +0.39 and −0.36 GPa, which is a bulk modulus of 18.8 GPa. Each 1% of volume changes a by 0.21%, b by 0.34% and c by 0.44%, and the angles too.", "The r²SCAN+rVV10 gap changes by +10 meV when squeezed and by −18 meV when stretched. Those make no single slope, as the top of the valence bands moves to another k-point when stretched. The squeezed side alone gives a dE/d ln V of −0.51 eV and the stretched side −0.92, and neither counts as a result.", "The least direct gap changes by +18 meV when squeezed and by −20 meV when stretched, so its dE/d ln V is −0.95 eV and its dE/dP is 50.4 meV per GPa.", "A slope of under 1 eV in the volume is within the method's error, so even its sign is unsure."]}, "run_times": {"this_property": ["r²SCAN+rVV10 relaxation in a fixed cell, 7 runs (44 atoms, 90 k-points): from 15 s (1 step) to 44 s (6 steps) on 16 vCPUs (Intel Xeon), summing to 3.6 min.", "r²SCAN+rVV10 single point with band energies, 3 runs (44 atoms, 24 k-points, bands at 45 k-points): 12 to 22 s each on 16 vCPUs (Intel Xeon), summing to 51 s.", "Together these used 71 vCPU-minutes."]}}